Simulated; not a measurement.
{"property": "hyperfine couplings of a paramagnetic defect, as ESR and ENDOR would see them", "host": "4H-SiC", "formula": "SiC", "defect": "Be on a site of Si next to Be on a site of Si", "symbol": "Be_Si–Be_Si", "charge": -1, "spin_S": "1/2", "lies_on": "the hexagonal site of Si and the hexagonal site of Si", "method": "Every coupling is calculated by DFT, and not measured, in the plane-wave PAW program VASP 6.6.1 (a patched build), with the tensors as in Szász, Hornos, Marsman and Gali (Phys. Rev. B 88, 075202). Each is under its method's name: the screened hybrid HSE06; DD-PBE0, an unscreened hybrid with a share of 1/ε∞ = 0.151 of exact exchange (with ε∞ from r²SCAN in our DFT code); the meta-GGA r²SCAN; or the GGA PBEsol. With less exact exchange a trapped carrier tends to spread further. The cell has 160 sites, on r²SCAN's lattice from our DFT code, with the Γ point alone, a cutoff of 400 eV and the PAW files Be_sv, C and Si_GW. The starting structure and the spin came from an earlier search over sites, shapes and spins, in r²SCAN and HSE06 in our DFT code. HSE06 relaxed it at that spin, aiming at forces under 0.05 eV/Å. Each method was then made self-consistent at that one structure and spin, from HSE06's orbitals. To show the one k-point's error, which is probably smaller in the hybrids, PBEsol was also run on a 2×2×2 Monkhorst–Pack mesh. The contact term includes VASP's perturbative term for the core's polarisation at C, which VASP finds with a GGA's potential in every method. It leaves out the frozen core's polarisation at Si. The calculation is scalar-relativistic, with no spin–orbit coupling, and so has no g shift and no orbital term. It has no vibrations either. Nuclear spins, moments and abundances are from EasySpin's table, after Stone (IAEA INDC(NDS)-0658 and 0650).", "lab_check": "For nuclei other than transition-metal guests' own, the method passed its check against 73 measured couplings of 45 centres: HSE06's median error in a coupling's size was 7%, with 65 within 30%. DD-PBE0's was 7%, r²SCAN's 10% and PBEsol's 19%. HSE06's median error in 16 measured quadrupole couplings' sizes was 8%, and 58 of 71 centres had the point group of their source's model. Signs weren't checked, and many of the measured values were read from abstracts or from others' tables. Another 8 measured centres have no finished calculation.", "known_error": "In tests in HSE06 on a few centres, the largest coupling of the atom with the most spin changed by up to 7% in a cell twice as large (5 centres, in SiC, AlN, Si₃N₄ and HfO₂), by up to 3% with a higher cutoff and finer grids (9 centres), and by under 1% when relaxed further (10). In the first two of those tests, weaker couplings changed by up to 11% and 6%. All of those were at the Γ point. For five more centres in smaller cells of InGaZnO₄, In₂O₃ and ZnO, three of them at a mean-value point, the higher cutoff and finer grids changed none by over 4%. In narrower gaps the spin reaches further, and the errors are larger: for Se⁺ in Si, in PBEsol, 512 sites on a mesh changed the nearest Si's coupling by about 20%, and a weaker one by over a factor of two. Each PAW file was tested on a few small radicals or free ions, against all-electron X2C in PySCF in the same functional, with the coupling's operator by our own code. Each isotope below has VASP's error in a for the worst test with s-like spin, and for the worst with pure p or d spin, whose a comes from polarisation alone, where there was such a test. Those errors are percentages of the all-electron HSE06 value, and a positive one lies on the side away from zero. With p or d spin, much of r²SCAN's and PBEsol's difference from HSE06 in a is this error in the core's treatment, so b and the atoms' spins compare the functionals more fairly. The field gradients weren't tested in that way. Quadrupole couplings of B, Zn, Ga, Ge and In may be somewhat off. Searching 61 defects again, with three times the random moves, found a lower state at 7 of their 183 stable charges (4%).", "definitions": "Couplings are for H = S·A·I, with the state's whole spin S, and include the sign of the isotope's magnetic moment. The isotropic part a is the contact term. The axial part b is half of the dipolar principal value of largest size, so an axial tensor has a + 2b along its axis and a − b across it. At g = 2, 28.0 MHz splits a line by 1 mT. Vzz is the electric field gradient's principal value of largest size, and η is |Vxx − Vyy|/|Vzz|. In the methods other than HSE06, b and Vzz are from the principal values whose axes lie nearest to HSE06's. An atom's spin is the net spin, in electrons, of all the space that is nearer to it than to any other atom, so a vacancy's is shared among its neighbours. The parts by angular momentum are those within its PAW sphere, which misses much of a diffuse orbital and can take in some of a neighbour's. Places are in Å from the defect's middle. They and the axes are in the Cartesian frame of the primitive cell below. A small v is a vacancy.", "notes": ["Another state, with S = 3/2, was relaxed too, and in HSE06 lies 0.26 eV above this one.", "The quadrupole coupling of Be may be somewhat too large, through its PAW file.", "In r²SCAN the a of Be is a little rough. "], "structure_in_HSE06": {"in_words": "One Be lies on a 4-fold site of Si, with 4 C at 1.73 to 2.17 Å. One Be lies 0.35 Å from a 4-fold site of Si, with 3 C at 1.80 to 1.81 Å. Those two atoms are 3.36 Å apart.", "atoms_as_element_x_y_z_spin": ["Be 1.68 -0.14 0.00 0.07", "Be -1.68 0.14 0.00 0.00", "C 0.45 -1.03 -0.85 0.01", "C 1.68 -0.01 1.79 0.06", "C -1.40 1.74 -0.76 0.00", "C -1.41 -0.02 1.77 0.00", "C -2.93 -0.92 -0.76 0.01", "C 3.21 -0.94 -0.77 0.05", "C 1.68 1.88 -0.80 0.52"]}, "spin_on_all_atoms_by_element": {"HSE06": {"Be": 0.07, "C": 0.89, "Si": 0.04}, "DD-PBE0": {"Be": 0.06, "C": 0.89, "Si": 0.05}, "r²SCAN": {"Be": 0.06, "C": 0.91, "Si": 0.03}, "PBEsol": {"Be": 0.05, "C": 0.87, "Si": 0.08}, "PBEsol on the mesh": {"Be": 0.06, "C": 0.86, "Si": 0.08}}, "isotopes": {"⁹Be": {"I": "3/2", "γ/2π_MHz/T": -5.983, "Q_barn": 0.0529, "natural_abundance_percent": 100.0, "tests_on_radicals": {"with s-like spin": {"all_electron_a_in_HSE06_MHz": -180, "VASP's_error_percent": {"HSE06": 0, "r²SCAN": -8, "PBEsol": 1}}, "VASP's_error_in_b_in_HSE06_percent": -4}}, "¹³C": {"I": "1/2", "γ/2π_MHz/T": 10.708, "natural_abundance_percent": 1.07, "tests_on_radicals": {"with s-like spin": {"all_electron_a_in_HSE06_MHz": 288, "VASP's_error_percent": {"HSE06": 1, "r²SCAN": 9, "PBEsol": 5}}, "with pure p spin": {"all_electron_a_in_HSE06_MHz": 83.2, "VASP's_error_percent": {"HSE06": 5, "r²SCAN": 40, "PBEsol": 19}}, "VASP's_error_in_b_in_HSE06_percent": 3}}, "²⁹Si": {"I": "1/2", "γ/2π_MHz/T": -8.465, "natural_abundance_percent": 4.6832, "tests_on_radicals": {"with s-like spin": {"all_electron_a_in_HSE06_MHz": -416, "VASP's_error_percent": {"HSE06": 1, "r²SCAN": -5, "PBEsol": 2}}, "with pure p spin": {"all_electron_a_in_HSE06_MHz": -145, "VASP's_error_percent": {"HSE06": 3, "r²SCAN": -15, "PBEsol": 8}}, "VASP's_error_in_b_in_HSE06_percent": -1}}}, "about_the_shells": "No symmetry was imposed on the runs. The approximate point group has those of the crystal's operations that keep the nearby atoms within 0.07 Å (0.2 Å in a flexible network, if its bonds match), and the main spins and their couplings within 15%, in HSE06 or on a mesh if one was run. Spins and tensors are averaged over it, since the supercell and its k-point often have less symmetry than the defect. Where they split like nuclei by more than that, the group found is too low. A shell is the nuclei of one element that lie about as far from the defect's middle and whose principal values match within about 5% of the largest, by symmetry or by chance. Its values are their mean, and its place, neighbours and axis are those of one of them. Only the defect's own atoms, those with the most spin and the most strongly coupled are given, and none that lies nearly as close to the defect's image in the next cell. The values are for one frozen structure, whose spin can be gathered on fewer atoms than ESR finds. A real centre that hops or tunnels between like distortions shows their average, and one on another of the host's sites may differ.", "approximate_point_group": "C1", "shells": [{"nucleus": "⁹Be", "count": 1, "role": "the defect's own", "place_Å": "1.68 -0.14 0.00", "from_the_nearest_atom_with_the_most_spin_Å": 2.17, "neighbours": "3 C at 1.73 to 1.89 Å", "spin_on_each_atom": {"HSE06": 0.071, "DD-PBE0": 0.065, "r²SCAN": 0.062, "PBEsol": 0.049, "PBEsol on the mesh": 0.057}, "spin_in_its_sphere_in_HSE06": {"s": -0.002, "p": 0.033}, "isotropic_a_MHz": {"HSE06": 3.65, "DD-PBE0": 2.79, "r²SCAN": 4.01, "PBEsol": 0.96, "PBEsol on the mesh": 0.94}, "axial_b_MHz": {"HSE06": -1.79, "DD-PBE0": -1.62, "r²SCAN": -1.53, "PBEsol": -1.1, "PBEsol on the mesh": -1.27}, "principal_values_in_HSE06_MHz": [5.57, 5.33, 0.07], "axis_of_b_in_HSE06": "0.00 0.90 -0.44", "quadrupole_coupling_eQVzz/h_MHz": {"HSE06": 1.38, "DD-PBE0": 1.31, "r²SCAN": 1.27, "PBEsol": 1.11, "PBEsol on the mesh": 1.14}, "η_in_HSE06": 0.77}, {"nucleus": "⁹Be", "count": 1, "role": "the defect's own", "place_Å": "-1.68 0.14 0.00", "from_the_nearest_atom_with_the_most_spin_Å": 3.86, "neighbours": "3 C at 1.80 to 1.81 Å", "spin_on_each_atom": {"HSE06": -0.002, "DD-PBE0": -0.001, "r²SCAN": -0.004, "PBEsol": 0.003, "PBEsol on the mesh": 0.002}, "isotropic_a_MHz": {"HSE06": 0.16, "DD-PBE0": 0.2, "r²SCAN": -0.27, "PBEsol": 0.29, "PBEsol on the mesh": 0.22}, "axial_b_MHz": {"HSE06": -0.18, "DD-PBE0": -0.17, "r²SCAN": -0.2, "PBEsol": -0.15, "PBEsol on the mesh": -0.15}, "principal_values_in_HSE06_MHz": [0.42, 0.26, -0.2], "axis_of_b_in_HSE06": "0.92 0.38 -0.13", "quadrupole_coupling_eQVzz/h_MHz": {"HSE06": 2.12, "DD-PBE0": 2.08, "r²SCAN": 2.02, "PBEsol": 1.96, "PBEsol on the mesh": 1.98}, "η_in_HSE06": 0.06}, {"nucleus": "¹³C", "count": 1, "role": "the one with the most spin in HSE06", "place_Å": "1.68 1.88 -0.80", "neighbours": "3 Si at 1.86 to 1.87 Å", "spin_on_each_atom": {"HSE06": 0.521, "DD-PBE0": 0.47, "r²SCAN": 0.478, "PBEsol": 0.326, "PBEsol on the mesh": 0.361}, "spin_in_its_sphere_in_HSE06": {"s": 0.017, "p": 0.274}, "isotropic_a_MHz": {"HSE06": 56.5, "DD-PBE0": 47.5, "r²SCAN": 86.6, "PBEsol": 31.2, "PBEsol on the mesh": 35.4}, "core's_part_of_a_in_HSE06_MHz": -55.6, "axial_b_MHz": {"HSE06": 48.4, "DD-PBE0": 44.1, "r²SCAN": 45.9, "PBEsol": 30.2, "PBEsol on the mesh": 33.4}, "principal_values_in_HSE06_MHz": [153, 8.25, 7.92], "axis_of_b_in_HSE06": "-0.02 0.95 -0.30"}, {"nucleus": "¹³C", "count": 1, "place_Å": "1.68 -0.01 1.79", "from_the_nearest_atom_with_the_most_spin_Å": 3.21, "neighbours": "1 Be at 1.80 Å and 3 Si at 1.84 to 1.86 Å", "spin_on_each_atom": {"HSE06": 0.062, "DD-PBE0": 0.066, "r²SCAN": 0.068, "PBEsol": 0.064, "PBEsol on the mesh": 0.069}, "spin_in_its_sphere_in_HSE06": {"s": 0.003, "p": 0.037}, "isotropic_a_MHz": {"HSE06": 14.5, "DD-PBE0": 13.0, "r²SCAN": 18.2, "PBEsol": 9.8, "PBEsol on the mesh": 10.6}, "core's_part_of_a_in_HSE06_MHz": -7.28, "axial_b_MHz": {"HSE06": 6.67, "DD-PBE0": 7.02, "r²SCAN": 7.1, "PBEsol": 6.68, "PBEsol on the mesh": 7.15}, "principal_values_in_HSE06_MHz": [27.9, 8.14, 7.59], "axis_of_b_in_HSE06": "-0.08 -0.54 0.84"}, {"nucleus": "²⁹Si", "count": 1, "place_Å": "0.10 2.60 -0.11", "from_the_nearest_atom_with_the_most_spin_Å": 1.87, "neighbours": "4 C at 1.84 to 1.93 Å", "spin_on_each_atom": {"HSE06": 0.004, "DD-PBE0": 0.005, "r²SCAN": 0.002, "PBEsol": 0.007, "PBEsol on the mesh": 0.007}, "spin_in_its_sphere_in_HSE06": {"s": -0.003, "p": -0.005, "d": 0.009}, "isotropic_a_MHz": {"HSE06": 25.8, "DD-PBE0": 22.4, "r²SCAN": 23.4, "PBEsol": 14.1, "PBEsol on the mesh": 14.0}, "axial_b_MHz": {"HSE06": -0.97, "DD-PBE0": -0.89, "r²SCAN": -0.85, "PBEsol": -0.62, "PBEsol on the mesh": -0.42}, "principal_values_in_HSE06_MHz": [27.7, 25.8, 23.8]}, {"nucleus": "¹³C", "count": 1, "place_Å": "0.14 4.41 -0.76", "from_the_nearest_atom_with_the_most_spin_Å": 2.96, "neighbours": "4 Si at 1.88 to 1.93 Å", "spin_on_each_atom": {"HSE06": 0.064, "DD-PBE0": 0.065, "r²SCAN": 0.066, "PBEsol": 0.058, "PBEsol on the mesh": 0.052}, "spin_in_its_sphere_in_HSE06": {"s": 0.003, "p": 0.039}, "isotropic_a_MHz": {"r²SCAN": 16.9, "PBEsol": 7.95, "PBEsol on the mesh": 11.8}, "core's_part_of_a_in_HSE06_MHz": -7.89, "axial_b_MHz": {"HSE06": 7.09, "DD-PBE0": 7.15, "r²SCAN": 7.21, "PBEsol": 6.18, "PBEsol on the mesh": 5.42}, "principal_values_in_HSE06_MHz": [27.0, 5.85, 5.53], "axis_of_b_in_HSE06": "-0.25 0.95 -0.17"}, {"nucleus": "²⁹Si", "count": 1, "place_Å": "3.23 2.64 -0.11", "from_the_nearest_atom_with_the_most_spin_Å": 1.86, "neighbours": "4 C at 1.86 to 1.90 Å", "spin_on_each_atom": {"HSE06": 0.004, "DD-PBE0": 0.005, "r²SCAN": 0.003, "PBEsol": 0.008, "PBEsol on the mesh": 0.009}, "spin_in_its_sphere_in_HSE06": {"s": -0.003, "p": -0.006, "d": 0.009}, "isotropic_a_MHz": {"HSE06": 25.3, "DD-PBE0": 21.9, "r²SCAN": 23.2, "PBEsol": 13.6, "PBEsol on the mesh": 14.0}, "axial_b_MHz": {"HSE06": 0.83, "DD-PBE0": 0.7, "r²SCAN": 0.81, "PBEsol": 0.34, "PBEsol on the mesh": 0.39}, "principal_values_in_HSE06_MHz": [26.9, 25.1, 23.8]}, {"nucleus": "²⁹Si", "count": 1, "place_Å": "1.67 1.74 -2.66", "from_the_nearest_atom_with_the_most_spin_Å": 1.87, "neighbours": "4 C at 1.87 to 1.89 Å", "spin_on_each_atom": {"HSE06": 0.004, "DD-PBE0": 0.005, "r²SCAN": 0.002, "PBEsol": 0.006, "PBEsol on the mesh": 0.007}, "spin_in_its_sphere_in_HSE06": {"s": -0.003, "p": -0.006, "d": 0.008}, "isotropic_a_MHz": {"HSE06": 23.4, "DD-PBE0": 20.2, "r²SCAN": 21.5, "PBEsol": 12.9, "PBEsol on the mesh": 14.0}, "axial_b_MHz": {"HSE06": 0.63, "DD-PBE0": 0.49, "r²SCAN": 0.54, "PBEsol": 0.16, "PBEsol on the mesh": 0.21}, "principal_values_in_HSE06_MHz": [24.7, 23.1, 22.5], "axis_of_b_in_HSE06": "0.02 0.99 -0.14"}], "agreement_between_methods": {"about": "Each is against HSE06. The overlap is 1 − Σ|s − s′|/Σ(|s| + |s′|) over all atoms, and is 1 where their spins are the same. The counts and the mean are over the shells above that have a principal value of 5 MHz or more in HSE06, and the mean is of the changes' sizes, in the principal value whose axis lies nearest to that of HSE06's largest.", "DD-PBE0": {"overlap_of_the_atoms'_spins": 0.94, "shells_with_the_same_sign_of_a": "7 of 7", "same_strongest_shell": true, "mean_change_in_the_largest_principal_value_percent": 11}, "r²SCAN": {"overlap_of_the_atoms'_spins": 0.9, "shells_with_the_same_sign_of_a": "7 of 7", "same_strongest_shell": true, "mean_change_in_the_largest_principal_value_percent": 11}, "PBEsol": {"overlap_of_the_atoms'_spins": 0.76, "shells_with_the_same_sign_of_a": "7 of 7", "same_strongest_shell": true, "mean_change_in_the_largest_principal_value_percent": 40}}, "host_crystal": {"space_group": "P6_3mc", "primitive_cell_Å": ["3.0779 0.0000 0.0000", "-1.5390 2.6655 0.0000", "0.0000 0.0000 10.0772"], "supercell_matrix": [[0, 4, 0], [2, -1, -1], [-5, -2, 0]], "nearest_image_Å": 12.3}, "run_times": ["a rough start in PBEsol or PBEsol+U, an HSE06 relaxation, and the couplings in HSE06 and then in the three other methods, and in PBEsol on a mesh, in VASP (160 atoms): 6,808 s on 16 vCPUs (AMD EPYC).", "a rough start in PBEsol or PBEsol+U and an HSE06 relaxation of the other state, in VASP (160 atoms): 3,964 s on 16 vCPUs (AMD EPYC)."]}